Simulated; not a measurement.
{"formula": "Ca2Rh2Zn3", "space_group": "C2/m", "property": "optical response and colour of a metal", "method": {"name": "r²SCAN", "program": "dft", "known_error": "In our tests on 21 metals, its reflectance near 633 nm missed the measured one by 4 percentage points in the median, but by 19 to 28 in copper, TiN and AuAl₂, and in an earlier test by 38 in VN."}, "notes": ["The spectrum is that of independent particles, without local fields or spin–orbit coupling. The free electrons' damping isn't calculated, but taken as 0.1 eV. The transitions between bands are smeared by 0.1 eV, and their lifetimes, which would smooth peaks and dips, are left out.", "A reflectance is a flat surface's at normal incidence, and the colour is that of its mirror reflection in daylight. They and ε are means over polarisations. The film is free-standing and has that mean ε, and the sunlight is AM1.5G. The sphere is far smaller than the wavelength, and a value for a range is a mean over photon energy.", "The lowest plasmon is taken as the first energy at which ε₁ rises through zero with an ε₂ under 2, or under 5 if that zero is sharp. The strongest peak of energy loss can lie far higher. Over 8 eV ε₁ often grazes zero, so the plasmon can be many eV wide, and another zero could have counted. Its energy hasn't been tested against measurement."], "structure": {"cell": {"a": 10.297, "b": 4.117, "c": 7.057, "beta": 116.43}, "sites": [["Ca", "4i", 0.3619, 0, 0.2265], ["Rh", "4i", 0.3654, 0, 0.8005], ["Zn", "2a", 0, 0, 0], ["Zn", "4i", 0.1539, 0, 0.4302]], "relaxed_in": "r²SCAN", "starting_structure": "a calculated one from the Open Quantum Materials Database"}, "values": {"unscreened_plasma_energy_of_free_electrons_eV": 4.39, "least_unscreened_plasma_energy_over_polarisations_eV": 3.5, "polarisation_of_plasmon_and_onset": "in the direction in which the crystal conducts best", "lowest_plasmon_eV": 11.12, "interband_onset_eV": null, "reflectance_percent": {"450 nm": 51, "550 nm": 53, "633 nm": 58, "650 nm": 58}, "permittivity_at_633_nm": {"ε1": -6.0, "ε2": 12}, "interband_ε2": {"0.5 eV": 100, "0.75 eV": 49, "1 eV": 24, "1.25 eV": 18, "1.5 eV": 16, "2 eV": 12, "3 eV": 8.0, "5 eV": 4.0}, "plasmonic_quality_−ε1/ε2_at_633_nm": 0.48, "colour_CIELAB": {"L*": 79, "a*": 2, "b*": 3, "C*": 4}, "sunlight_absorbed_by_an_opaque_piece_percent": 38, "daylight_through_a_10_nm_film_percent": 37, "width_of_hyperbolic_range_eV": 0.0, "absorption_of_a_small_sphere_in_water_um2_per_um3": {"400 to 700 nm": 23, "700 to 1350 nm": 7.0}, "mean_interband_ε2_from_800_to_2500_nm": 36}, "ground_state": {"method": "r²SCAN", "program": "dft", "energy_above_hull_meV_per_atom": 16, "magnetic_order": "none"}, "notes_on_the_results": {"notes": ["The free electrons' plasma energy is 4.39 eV (5.1 along b, 4.4 at 50° from c and 3.5 at 23° from a). The plasmon is given for light polarised in the direction in which the crystal conducts best. That polarisation's ε₁ first rises through zero at 6.71 eV, but with an ε₂ of 2.4 that is too damped to count as a plasmon. With such a loss a zero counts only if its width is under a fifth of its energy, and this one's width is 4.77 eV. The lowest zero that is sharp, or has little loss, is the plasmon at 11.12 eV.", "For light polarised in the direction in which the crystal conducts best, the ε₂ of the transitions between bands is already over 1 at 0.3 eV, the lowest energy that is looked at, so no onset is given. A clear window, in which it stays under 1 just above the plasmon, is looked for only where the plasmon lies under 5 eV.", "At 633 nm, by axis, ε is −12 + 14i along b, −10 + 12i at 45° from c and 3.8 + 11i at 18° from a. Depending on the polarisation, the reflectance runs from 38 to 68%, a contrast of 30 points.", "The absorption of a small sphere of it in water has no strong, clear peak between 0.5 and 5 eV, but rises to 108 μm² per μm³ by 5 eV. The sphere's plasmon needs ε₁ near −3.5 and a small ε₂.", "From 1.44 eV to 4.50 eV, ε₁ is negative for one polarisation and positive for another, and that is the widest of several such stretches. But to count as hyperbolic it has to be larger in size than ε₂ in both, and no such range is 0.05 eV wide. Within that stretch it comes nearest at 1.84 eV, where ε is −12 + 14i at 44° from c and 3.9 + 9.9i at 18° from a."]}, "run_times": {"this_property": ["r²SCAN single point with independent-particle optics (7 atoms, 450 k-points, 60 empty bands, k·p interpolation between the k-points): 39 min on 4 vCPUs (AMD EPYC)."]}}